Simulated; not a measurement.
{"formula": "Li(H2S)(SH)", "space_group": "C2/m", "property": "orbital make-up of the electronic states", "method": {"name": "r²SCAN+rVV10, with Löwdin's projections of the states", "program": "our DFT code", "known_error": "In our tests on 61 crystals, our DFT code and VASP agreed within 0.05 eV on a centre and 1 point on a share nine times in ten, but another choice of orbitals often changes a share by 10 to 60% of itself, and typically moves a centre by 0.1 eV, or by 0.3 for an early metal's d and 0.7 for a metal's p."}, "notes": ["Our DFT code projects the states on free atoms' orbitals, made orthogonal by Löwdin's method, and our own script averages over energy, so counts and shares are approximate.", "A shell's centre is the mean energy of the middle 80% of its filled states, over all its element's atoms, and its marks are the means around their 10% and 90% points. Its count includes its share of the bonds, so a formally empty shell has one too.", "Energies are from the valence-band top, and states are counted down to −12 eV, or −17 for S 3p. A shell may have gaps between its marks, so its centre is a mean and needn't be a level. Weight in a distant band can pull a mark far out, and the centre too.", "The shares of the highest filled and the lowest empty state are means over any states that are degenerate with them. Those within 0.3 eV can differ, since a flatter band nearby can outweigh that state.", "The remaining notes are on the crystal's structure and ground state.", "The gap in r²SCAN+rVV10 is typically 20 to 30% too narrow, by our tests."], "caution": "Some of these results are doubtful; see the notes after them.", "values": {"filled_shells": {"H 1s": {"electrons_per_atom": 0.6, "centre_eV": -5.41, "lower_mark_eV": -10.7, "upper_mark_eV": -3.6}, "S 3p": {"electrons_per_atom": 4.7, "centre_eV": -2.17, "lower_mark_eV": -5.2, "upper_mark_eV": -0.2}}, "shares_within_0.3_eV_of_the_valence_band_top_percent": {"S 3p": 98, "the rest": 2}, "shares_within_0.3_eV_of_the_conduction_band_bottom_percent": {"H 1s": 36, "S 3p": 19, "the rest": 45}, "shares_of_the_highest_filled_state_percent": {"S 3p": 98, "the rest": 2}, "shares_of_the_lowest_empty_state_percent": {"H 1s": 26, "S 3p": 7, "the rest": 67}}, "structure": {"cell": {"a": 9.443, "b": 10.412, "c": 4.198, "beta": 108.5}, "sites": [["Li", "4g", 0, 0.1409, 0], ["H", "4i", 0.2552, 0, 0.876], ["H", "8j", 0.1127, 0.3522, 0.6086], ["S", "4h", 0, 0.2622, 0.5], ["S", "4i", 0.2158, 0, 0.1572]], "relaxed_in": "r²SCAN+rVV10", "starting_structure": "a calculated one, made by putting other elements into a structure from the Materials Project or the Crystallography Open Database and relaxing it with the learned potential PET-OMat"}, "ground_state": {"method": "r²SCAN+rVV10", "program": "our DFT code", "energy_above_hull_meV_per_atom": 35, "magnetic_order": "none"}, "notes_on_the_results": {"notes": ["The rest of the states lies in shells that aren't named, such as most elements' outer s, or in no orbital, as between the atoms. At the conduction-band bottom it is so large that the named shells are a poor description. Most metals' empty p shells aren't projected on, so their neighbours' counts and shares take in part of that weight."]}, "run_times": {"this_property": ["Our DFT code, r²SCAN+rVV10 single point with density of states (12 atoms, 112 k-points, 896-point k-mesh for the density of states): 10 s on 16 vCPUs (Intel Xeon)."]}}